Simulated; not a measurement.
{"material": "amorphous In₅₂Zn₄₈ oxide", "family": "amorphous oxide semiconductors", "design": {"base": "In", "second": "Zn", "second_percent": 48, "third": null, "third_percent": 0, "fourth": null, "fourth_percent": 0}, "nominal_atomic_percent": {"In": 23.01, "O": 55.75, "Zn": 21.24}, "method": "The learned potential PET-MAD-S 1.6 cooled 6 melts of about 100 atoms (starting temperature 2900 to 3500 K) at 63 to 78 K/ps, with its pressure corrected to DFT's, to 45% of their starting temperature, and then to 300 K in a few ps. r²SCAN+rVV10 then relaxed each glass's atoms and volume at 0 K. Springs kept the hot anions from pairing. So fast a quench leaves more disorder than a real glass has, and the composition may really crystallise or unmix. VASP then calculated the cells in r²SCAN+rVV10 at one k-point, without spin. A cell counts as relaxed if no force is over 0.15 eV/Å. A learned potential proposes how the ions follow a strain or a field, and directions in which it slides are pinned. That can leave one cell's modulus a fifth too high. The moduli are Voigt's averages, an upper bound. Neighbours are counted within 1.32 times the cation's usual distance to its three nearest anions, and their means are over the cations. The mean bond length averages each kind of bond's median. The formation energy is from the elements' crystals and molecules, whose runs had their own cutoff and k-meshes, with no correction. The electrons' responses are plain r²SCAN's. ε∞ is from our DFT code, by perturbation theory on a 3×3×3 mesh, with the cells as VASP had relaxed them. The ions' part of κ is VASP's, with Born charges from a finite field at one k-point. The spectrum is VASP's, of independent electrons on a 3×3×3 mesh, with the empty bands raised by HSE06's shift. Tauc's line is fitted where α is 30,000 to 200,000 per cm, and no gap is given where it ends well below the cells' lowest transitions. The index is at 633 nm, from our DFT code's ε∞, with that spectrum's dispersion.", "check_against_measurements": {"summary": "Against measurements on dense films and bulk glasses of oxides and oxynitrides, this method's mean error, and its root-mean-square error in a change, were: density 1% low and 5% (45 cases); Young's modulus 18% low and 21% (29 cases); index 1% high and 3% (34 cases); dielectric constant κ 3% low and 37% (76 cases); Tauc gap 13% low and 23% (31 cases, and 1 with no value). Over amorphous materials of all sorts, they were 1% high and 2% for 50 bond lengths, and 1% high and 13% for 53 coordination numbers. No formation energy or thermal conductivity was compared. Those cases had ε∞ from VASP's finite field at one k-point, so the index and κ with our DFT code's ε∞ haven't been compared with measurements.", "properties": {"density": {"bar": "met", "least_change_taken_as_resolved": "12%"}, "Young's modulus": {"bar": "missed, with an error in a change of 21% (23% among films), against a bar of 11% and 64% for predicting no change", "least_change_taken_as_resolved": "26%"}, "refractive index": {"bar": "missed, with an error in a change of 4.1% among films, against a bar of 3.5% and 19% for predicting no change", "least_change_taken_as_resolved": "7%"}, "dielectric constant κ": {"bar": "missed, with an error in a change of 37% (45% among films), against a bar of 15% and 90% for predicting no change", "least_change_taken_as_resolved": "57%"}, "mean bond length": {"bar": "missed, with an error in a change of 2.7% among films, against a bar of 2% and 22% for predicting no change", "least_change_taken_as_resolved": "4%"}, "mean coordination number": {"bar": "missed, with an error in a change of 13% (15% among films), against a bar of 10% and 69% for predicting no change", "least_change_taken_as_resolved": "17%"}}}, "density_g_per_cm3": {"mean": 6.387, "standard_error": 0.045, "cells": 6}, "youngs_modulus_gpa": {"mean": 100.629, "standard_error": 1.72, "cells": 5}, "refractive_index": {"mean": 2.236, "standard_error": 0.013, "cells": 4}, "static_dielectric_constant": {"mean": 15.087, "standard_error": 0.162, "cells": 4}, "mean_coordination": {"mean": 4.955, "standard_error": 0.043, "cells": 6}, "mean_bond_length_angstrom": {"mean": 2.091, "standard_error": 0.002, "cells": 6}, "formation_energy_ev_per_atom": {"mean": -1.672, "standard_error": 0.004, "cells": 6}, "reuss_lower_bound_on_youngs_modulus_gpa": 92.799, "neighbours": {"In": {"O": {"number": 5.565, "median_distance_angstrom": 2.158}}, "O": {"In": {"number": 2.293, "median_distance_angstrom": 2.158}, "Zn": {"number": 1.642, "median_distance_angstrom": 1.996}}, "Zn": {"O": {"number": 4.297, "median_distance_angstrom": 1.996}}}, "notes_on_the_results": {"remarks": ["Cell 5 gave no elastic constants. They came out unstable, which this method's noise can cause.", "HSE06's highest filled and lowest empty levels at Γ, which may be a defect's, lie 2.01, 2.02, 2.12, 1.99 eV apart in the cells. It puts the six levels on each side of the gap 1.17 eV further apart, on average, than r²SCAN does.", "No Tauc gap is given, since the fitted line ends below the cells' lowest transitions.", "The cells' own indices are 2.238, 2.272, 2.214, 2.221, and those cells' mean density is 6.371 g/cm³.", "These cells' mean spectrum absorbs at the index's wavelength (α is about 3,000 cm⁻¹), so that figure is the real part."]}, "run_times": ["melt and quench on the learned potential PET-MAD-S 1.6, 6 runs (97 to 104 atoms): 8,099 to 9,887 s each on 4 vCPUs (AMD EPYC).", "r²SCAN response to a field in our DFT code, 4 runs (97 to 104 atoms): 29 to 34 s each on one H100."]}